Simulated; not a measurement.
{"formula": "Ag3UCl8", "space_group": "C222", "property": "refractive index and optical absorption", "method": {"name": "r²SCAN+U by independent particles, moved to HSE06's gap, without excitons, local fields, phonons or spin–orbit coupling", "program": "dft", "known_error": "We have no test on magnets, and in our tests on 54 other crystals with direct gaps over 1.2 eV, it missed the refractive index measured below the gap by 3% on average."}, "notes": ["In a magnet one shift for all transitions is crude, and those within an ion's own shell, which colour many such crystals, are missing. With uranium, spin–orbit coupling could lower the edge by anything from almost nothing to about 1.2 eV, and no value from this spectrum is corrected for that. If p, d or f levels of uranium form a band edge, spin–orbit coupling mixes them, which can brighten a weak or forbidden transition, though not one that parity forbids. r²SCAN+U misplaces the f levels of uranium, so the transitions from or to them are unreliable.", "Spin–orbit coupling, which is left out, splits a partly filled f shell, and may change the gap and this spectrum markedly.", "The onsets share the error of HSE06's gap. We have no test on such magnets, and in our tests on four magnetic dioxides of actinides HSE06 missed the measured gap by 0.3 eV on average.", "The remaining notes are on the crystal's structure and ground state.", "The ground state's moments on uranium are the spins alone, without the orbital moments that spin–orbit coupling brings. The real moments on uranium, and their order, may be quite different, or they may vanish.", "In our tests on UO₂, CeO₂ and CeF₃, the gap in r²SCAN+U was about 1 to 3 eV too narrow (against the measured gaps in Chen and Kaltsoyannis, J. Phys. Chem. C 126, 11426, 2022; Lukens et al., Chemical Science, 2023; and Itoh et al., Journal of Luminescence, 2009).", "With spin–orbit coupling a gap in r²SCAN+U is usually too narrow, so it needn't be nearer the real one than the gap without.", "r²SCAN+U can choose the wrong magnetic order, or give one to a crystal that really has none."], "caution": "The crystal's structure or ground state is in some doubt; see the notes after the results.", "structure": {"cell": {"a": 9.094, "b": 8.599, "c": 8.786}, "sites": [["Ag", "2a", 0, 0, 0], ["Ag", "4k", 0.25, 0.25, 0.8763], ["U", "2d", 0, 0, 0.5], ["Cl", "4g", 0, 0.284, 0], ["Cl", "4h", 0, 0.2884, 0.5], ["Cl", "8l", 0.2004, -0.0027, 0.7073]], "relaxed_in": "r²SCAN+U (U = 1 eV on uranium)", "starting_structure": "a calculated one from the Alexandria database"}, "values": {"refractive_index_at_long_wavelengths": 1.91, "electronic_permittivity": 3.66, "refractive_index_at_589_nm": 2.03, "refractive_index_at_589_nm_by_polarisation": {"along a": 2.01, "along b": 1.98, "along c": 2.08}, "birefringence_at_long_wavelengths": 0.021, "birefringence_at_589_nm": 0.1, "abbe_number": null, "onset_of_direct_absorption_at_1_per_μm_eV": 2.48, "onset_above_band_gap_eV": 0.06, "onset_of_direct_absorption_at_10_per_μm_eV": 3.66, "direct_absorption_at_589_nm_per_μm": 0, "efficiency_of_an_ideal_solar_cell_0.5_μm_thick_by_direct_absorption_percent": 12.8}, "ground_state": {"method": "r²SCAN+U", "program": "dft", "energy_above_hull_meV_per_atom": 46, "magnetic_order": "antiferromagnetic", "kind_of_order_is_decided_in_this_method": false}, "notes_on_the_results": {"notes": ["Every transition is moved up by 1.11 eV, which makes the least direct gap 2.42 eV, as in HSE06. That is also its band gap.", "The transition across r²SCAN+U's least direct gap is forbidden or nearly so: its Kane energy 2|p|²/m is under 0.01 eV. No transition at that point up to 3.0 eV higher has a mean Kane energy of 1 eV.", "The polarisations' onsets lie close together: their spread, from where one reaches 1 per μm to where all do, is 0.06 eV.", "Up to 9 eV, the mean ε₂, smoothed by 0.1 eV, has peaks of 1.0 at 2.9 eV, 1.6 at 5.1 eV, 2.3 at 6.1 eV and 3.0 at 6.6 eV.", "The mean index rises by 0.2263 from 656 to 486 nm, for an Abbe number of 4.5, which doesn't count, since the crystal absorbs at or near those wavelengths.", "Sunlight (AM1.5G) offers 7.3 mA/cm² above the band gap of 2.42 eV, of which a film 500 nm thick on a mirror, with no reflection at its front, absorbs 6.6. With only the radiative loss of a perfect absorber with that gap, a film's efficiency would be 12.8%.", "The remaining notes are on the crystal's structure and ground state.", "The magnetic order is undecided, since the lowest states are too close to rank with confidence."]}, "run_times": {"this_property": ["HSE06 single point with band energies, 2 runs (24 atoms, 18 k-points, bands at 10 k-points, spin-polarised): 18 to 19 min each on 32 vCPUs (Intel Xeon).", "PBEsol+U single point, 2 runs (24 atoms, 4 k-points, spin-polarised): 46 to 47 s each on 4 vCPUs (Intel Xeon).", "PBEsol+U search for the lowest filling of the orbitals (24 atoms, 4 k-points, spin-polarised, light settings): 2.5 min on 4 vCPUs (Intel Xeon).", "r²SCAN+U single point with independent-particle optics, 2 runs (24 atoms, 64 k-points, spin-polarised): 2.5 min (1 k-point for the optics, 62 empty bands) and 71 min (145 empty bands, k·p interpolation between the k-points) on 16 vCPUs (Intel Xeon).", "Together these used 40 vCPU-hours."]}}